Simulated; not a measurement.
{"material": "Mg2Rh", "structure_type": "space group I4/mmm", "space_group": "I4/mmm (139)", "method": "Plane-wave PAW DFT, on a perfect, fully ordered crystal. r²SCAN, PBEsol and RPBE each relaxed it at 0 K within its space group, and searched its primitive cell for a lower electronic or magnetic state. Each keeps its own lattice. The main method is r²SCAN, whose lattice and moments any further method takes, with no such search. Spin–orbit coupling is left out unless it's named. The linearised Boltzmann equation was solved with harmonic phonons and their couplings from density-functional perturbation theory. It leaves out thermal expansion, anharmonicity, defects, and scattering by other electrons or by spins. A mean resistivity is that of the mean conductivity. A mean free path is the Fermi surface's ρλ over the resistivity, unless it's weighted by the current.", "lab_check": "This method missed its lab check. At room temperature the main method differed from the measured phonon-limited resistivities of 10 compounds by a factor of 1.6 on average (7 too low). Studies of one compound can differ by 70%. It differed from 16 less certain values, most of which include defects' resistance, by a factor of 1.9 on average (15 too low).", "conventional_cell_by_method": {"r²SCAN": {"a_A": 3.1839, "c_A": 9.9884}, "PBEsol": {"a_A": 3.1671, "c_A": 10.0475}, "RPBE": {"a_A": 3.2326, "c_A": 10.288}}, "primitive_cell_in_r²SCAN": {"vectors_A": [[-1.5919, 1.5919, 4.9942], [1.5919, -1.5919, 4.9942], [1.5919, 1.5919, -4.9942]], "fractional_sites": [["Mg", 0.3563, 0.3563, 0.0], ["Mg", 0.6437, 0.6437, 0.0], ["Rh", 0.0, 0.0, 0.0]]}, "by_method": {"r²SCAN": {"resistivity_uohm_cm": {"295 K": {"along a": 6.76, "along c": 4.78, "mean": 5.94}, "373 K": {"along a": 8.76, "along c": 6.18, "mean": 7.69}, "673 K": {"along a": 16.4, "along c": 11.5, "mean": 14.3}}, "at_295_K": {"mean_free_path_nm": {"along a": 22.0, "along c": 22.3}, "current_weighted_mean_free_path_nm": {"along a": 23.4, "along c": 23.5}}, "on_the_0_K_Fermi_surface": {"electron_phonon_coupling": 0.165, "transport_coupling": {"along a": 0.162, "along c": 0.179}, "log_mean_phonon_meV": 16.5, "squared_plasma_energy_eV2": {"along a": 25.7, "along c": 41.4}}}, "PBEsol": {"resistivity_uohm_cm": {"295 K": {"along a": 6.85, "along c": 5.06, "mean": 6.13}, "373 K": {"along a": 8.87, "along c": 6.55, "mean": 7.93}, "673 K": {"along a": 16.5, "along c": 12.2, "mean": 14.8}}, "at_295_K": {"mean_free_path_nm": {"along a": 21.2, "along c": 21.3}, "current_weighted_mean_free_path_nm": {"along a": 22.5, "along c": 22.4}}, "on_the_0_K_Fermi_surface": {"electron_phonon_coupling": 0.163, "transport_coupling": {"along a": 0.159, "along c": 0.176}, "log_mean_phonon_meV": 15.9, "squared_plasma_energy_eV2": {"along a": 25.0, "along c": 38.5}}}, "RPBE": {"resistivity_uohm_cm": {"295 K": {"along a": 7.44, "along c": 5.38, "mean": 6.6}, "373 K": {"along a": 9.61, "along c": 6.94, "mean": 8.52}, "673 K": {"along a": 17.8, "along c": 12.9, "mean": 15.8}}, "at_295_K": {"mean_free_path_nm": {"along a": 20.2, "along c": 20.8}, "current_weighted_mean_free_path_nm": {"along a": 21.5, "along c": 21.8}}, "on_the_0_K_Fermi_surface": {"electron_phonon_coupling": 0.167, "transport_coupling": {"along a": 0.161, "along c": 0.176}, "log_mean_phonon_meV": 15.5, "squared_plasma_energy_eV2": {"along a": 23.5, "along c": 36.3}}}, "r²SCAN with spin–orbit coupling": {"resistivity_uohm_cm": {"295 K": {"along a": 6.9, "along c": 4.9, "mean": 6.08}, "373 K": {"along a": 8.94, "along c": 6.35, "mean": 7.87}, "673 K": {"along a": 16.6, "along c": 11.8, "mean": 14.6}}, "at_295_K": {"mean_free_path_nm": {"along a": 21.7, "along c": 21.9}, "current_weighted_mean_free_path_nm": {"along a": 23.0, "along c": 23.0}}, "on_the_0_K_Fermi_surface": {"electron_phonon_coupling": 0.166, "transport_coupling": {"along a": 0.163, "along c": 0.181}, "log_mean_phonon_meV": 16.5, "squared_plasma_energy_eV2": {"along a": 25.4, "along c": 40.8}}}}, "mean_resistivity_at_295_K": {"range_across_methods_as_percent_of_their_mean": 11.0, "over_copper's_in_the_same_functional": {"r²SCAN": 3.58, "PBEsol": 3.78, "RPBE": 3.54, "r²SCAN with spin–orbit coupling": 3.66}}, "convergence_in_r²SCAN_at_295_K": {"meshes": {"electrons": [25, 25, 25], "phonons": [5, 5, 5], "scattering": [20, 20, 20]}, "compared_with": {"electrons": [35, 35, 35], "phonons": [7, 7, 7], "scattering": [28, 28, 28]}, "largest_change_of_the_resistivity_along_an_axis_percent": 0.2}, "run_times": ["r²SCAN relaxation of the crystal, with a search for lower electronic states, in the DFT code (3 atoms): 367 s on 32 vCPUs (Intel Xeon).", "PBEsol relaxation of the crystal, with a search for lower electronic states, in the DFT code (3 atoms): 101 s on 32 vCPUs (AMD EPYC).", "RPBE relaxation of the crystal, with a search for lower electronic states, in the DFT code (3 atoms): 103 s on 32 vCPUs (AMD EPYC).", "r²SCAN phonons and phonon-limited resistivity, in the DFT code, 2 runs (3 atoms): 1,285 to 1,649 s each on 32 vCPUs (AMD EPYC 9755, Intel Xeon).", "PBEsol phonons and phonon-limited resistivity, in the DFT code (3 atoms): 523 s on 32 vCPUs (Intel Xeon).", "RPBE phonons and phonon-limited resistivity, in the DFT code, 2 runs (3 atoms): 507 to 1,093 s each on 32 vCPUs (Intel Xeon).", "r²SCAN with spin–orbit coupling phonons and phonon-limited resistivity, in the DFT code, 2 runs (3 atoms): 5,030 to 5,403 s each on 32 vCPUs (AMD EPYC).", "PBEsol phonons and phonon-limited resistivity, in the DFT code (3 atoms): 57 s on one H100.", "r²SCAN phonons and phonon-limited resistivity, in the DFT code (3 atoms): 368 s on one H100."]}